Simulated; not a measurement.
{"formula": "SrAuScTe3", "space_group": "P2_1/m", "property": "band gap", "method": {"name": "HSE06, without phonons or spin–orbit coupling, but for the values that name the coupling", "program": "dft"}, "notes": ["HSE06's band edges were sought on its k-mesh, at points where the ground state's bands lie at or near their edges, and where its own levels pointed to a narrower gap. So a place that symmetry doesn't fix is usually taken from those bands, and is only rough.", "The change that spin–orbit coupling makes to the gap is from HSE06 made self-consistent with it.", "In our tests on 16 gaps under 4 eV, HSE06 with the coupling was 0.2 eV narrower than measured on average, and it can be 1 eV narrower in an ionic crystal.", "Coordinates of k are in the reciprocal axes of the conventional cell."], "values": {"band_gap_eV": 0.69, "gap_type": "indirect", "valence_top_at": "Γ", "conduction_bottom_at": "zone-boundary point k = (0, 0, 0.5)", "least_direct_gap_eV": 0.85, "least_direct_gap_at": "near k = (0.01, 0, 0.16)", "band_gap_with_spin_orbit_eV": 0.55, "least_direct_gap_with_spin_orbit_eV": 0.74}, "structure": {"cell": {"a": 8.304, "b": 4.259, "c": 10.095, "beta": 104.6}, "sites": [["Sr", "2e", 0.2146, 0.25, 0.2783], ["Au", "2e", 0.0831, 0.25, 0.591], ["Sc", "2e", 0.6816, 0.25, 0.1667], ["Te", "2e", 0.0863, 0.25, 0.8639], ["Te", "2e", 0.5697, 0.25, 0.8614], ["Te", "2e", 0.7131, 0.25, 0.4595]], "relaxed_in": "r²SCAN+rVV10", "starting_structure": "a calculated one from the Alexandria database"}, "ground_state": {"method": "r²SCAN+rVV10", "program": "dft", "energy_above_hull_meV_per_atom": 26, "band_gap_eV": 0.31, "band_gap_with_spin_orbit_eV": 0.21, "magnetic_order": "none"}, "notes_on_the_results": {"notes": ["The coupling changes the ground state's gap, and its direct gaps on average, by so little that the bands are taken not to be inverted by it."], "on_the_method": {"known_error": "In our tests on 27 semiconductors to which it gave under 1 eV, HSE06 missed the measured gap by 0.2 eV on average."}}, "run_times": {"this_property": ["HSE06 single point with band energies, 3 runs (12 atoms): from 19 s (12 k-points, bands at 3 k-points) to 51 s (48 k-points, bands at 3 k-points) on 16 vCPUs (AMD EPYC), summing to 1.7 min.", "HSE06+SOC single point with band energies, 5 runs (12 atoms, 30 k-points): from 4.6 min (bands at 1 k-point) to 11 min (bands at 14 k-points) on 16 vCPUs (AMD EPYC), summing to 37 min.", "Together these used 10 vCPU-hours."]}}